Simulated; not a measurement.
{"formula": "Pb2FeIrO8", "space_group": "Cmmm", "property": "band gap", "method": {"name": "HSE06, without phonons or spin–orbit coupling", "program": "The DFT code (and the DFT code for the ground state's spin–orbit coupling)", "known_error": "In our tests on 44 magnetic insulators of 3d metals, HSE06 missed the measured gap, mostly an edge of absorption, by 0.7 eV on average, and was usually too wide."}, "notes": ["Whether the gap is direct is judged in the zone of the magnetic cell, which is twice as large as the crystal's primitive cell and folds its bands.", "Spin–orbit coupling, which is left out, may change this gap.", "HSE06 with spin–orbit coupling isn't set up here for magnets.", "The remaining notes are on the crystal's structure and ground state.", "The ground state's two gaps alone don't show whether spin–orbit coupling has inverted the bands.", "Without a U, r²SCAN can turn an insulating oxide or halide with moments into a metal.", "The magnetic orders were compared without spin–orbit coupling, which is strong on Ir, and can change which is lowest.", "r²SCAN can give a metal moments that are too large, or that the real one lacks, and can choose the wrong order."], "caution": "Some of these results are doubtful; see the notes after them.", "values": {"band_gap_eV": 1.21, "gap_type": "indirect", "least_direct_gap_eV": 1.44, "band_gap_with_spin_orbit_eV": null}, "structure": {"cell": {"a": 6.69, "b": 6.76, "c": 6.555}, "sites": [["Pb", "4k", 0, 0, 0.2463], ["Fe", "2b", 0.5, 0, 0], ["Ir", "2c", 0.5, 0, 0.5], ["O", "4g", 0.2119, 0, 0], ["O", "4h", 0.2125, 0, 0.5], ["O", "8n", 0, 0.3218, 0.2595]], "relaxed_in": "r²SCAN", "starting_structure": "a calculated one from the Alexandria database"}, "ground_state": {"method": "r²SCAN", "program": "The DFT code, and the DFT code for spin–orbit coupling, in r²SCAN's locally collinear form", "energy_above_hull_meV_per_atom": 96, "band_gap_eV": 0.0, "band_gap_with_spin_orbit_eV": 0.05, "magnetic_order": "antiferromagnetic"}, "notes_on_the_results": {"notes": ["HSE06 can hold up moments and open a false gap in a compound of a 4d or 5d metal that is really a metal, as many ruthenates and molybdates are.", "The structure was relaxed as a metal's, since r²SCAN leaves it no gap.", "The remaining notes are on the crystal's structure and ground state.", "In its magnetic order, a distortion shifts atoms by up to 0.01 Å, which is averaged out in the structure that is given.", "The run with the coupling has a gap of 0.05 eV, and the ground state has none without it, where one under 0.05 eV counts as none.", "With spin–orbit coupling, Ir's spin density can point many ways within each atom, and r²SCAN has no unique form for that. The run with it takes the locally collinear form, which follows the spin's direction at each point. The gap and Ir's spin can depend strongly on that choice, and on the code. The projected form, which is the DFT code's default and takes only the spin along one axis, tends to give narrower gaps, and the multicollinear form wider ones. None is known to be the most accurate."]}, "run_times": {"this_property": ["HSE06 single point with band energies (24 atoms, 64 k-points, bands at 3 k-points, spin-polarised): 2.0 min on 16 vCPUs (Intel Xeon)."]}}